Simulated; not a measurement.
{"formula": "TlIO2Cl2", "space_group": "Cmcm", "property": "effective masses", "method": {"name": "r²SCAN+rVV10 without spin–orbit coupling or phonons, as the bare bands' conductivity masses, averaged over each edge's carriers at 300 K", "program": "The DFT code and BoltzTraP2 26.3.1", "known_error": "In our tests against HSE06 with spin–orbit coupling, r²SCAN's mean masses were 8% off for the electrons of 12 semiconductors and 13% off for the holes of nine, which were mostly too light."}, "notes": ["A carrier's mass is the harmonic mean over directions.", "The distance to the next band is the least at one k-point, among the states within 0.1 eV of the edge.", "Spin–orbit coupling on its heavy atoms can change the masses markedly.", "Coordinates of k are in the reciprocal axes of the conventional cell.", "The remaining notes are on the crystal's structure and ground state.", "The gap of a halide in r²SCAN+rVV10 is typically 25 to 35% too narrow, by our tests."], "structure": {"cell": {"a": 10.042, "b": 8.009, "c": 7.537}, "sites": [["Tl", "4a", 0, 0, 0], ["I", "4c", 0, 0.4725, 0.25], ["Cl", "8g", 0.2468, 0.0018, 0.25], ["O", "8f", 0, 0.33, 0.0661]], "relaxed_in": "r²SCAN+rVV10", "starting_structure": "a calculated one from the Open Quantum Materials Database"}, "values": {"electron_mass_mₑ": 0.38, "electron_masses_by_direction_mₑ": {"along a": 0.2, "along c": 0.34, "along b": 26}, "electron_density_of_states_mass_mₑ": 1.4, "effective_density_of_conduction_states_at_300_K_per_cm3": 4e+19, "conduction_bottom_at": "near k = (0.5, 0, 0)", "distance_to_the_next_conduction_band_eV": 1.51, "hole_mass_mₑ": 0.53, "hole_masses_by_direction_mₑ": {"along a": 0.21, "along b": 1.5, "along c": 3.7}, "hole_density_of_states_mass_mₑ": 1.5, "effective_density_of_valence_states_at_300_K_per_cm3": 4.6e+19, "valence_top_at": "near k = (0, 0, 0.21)", "distance_to_the_next_valence_band_eV": 0.08}, "ground_state": {"method": "r²SCAN+rVV10", "program": "dft", "energy_above_hull_meV_per_atom": 117, "magnetic_order": "none"}, "run_times": {"this_property": ["r²SCAN+rVV10 single point with band energies, 6 runs (12 atoms, 36 k-points): from 7 s (bands at 42 k-points) to 25 s (bands at 320 k-points) on 16 vCPUs, summing to 70 s.", "r²SCAN+rVV10 single point with band energies (12 atoms, 36 k-points, bands at 2 k-points): 7 s on 4 vCPUs (AMD EPYC).", "BoltzTraP2, band interpolation and Boltzmann transport (12 atoms, 3 bands, 723 irreducible k-points): 17 s on 4 vCPUs (AMD EPYC).", "Together these used 20 vCPU-minutes."]}}